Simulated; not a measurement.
{"formula": "CaY2Si2S8", "space_group": "Cc", "property": "lattice thermal conductivity", "of": {"temperature_K": 300}, "method": {"name": "the phonons' Boltzmann equation with three-phonon, four-phonon and isotope scattering, and wave-like tunnelling between branches, on forces from r²SCAN", "program": "The DFT code, phono3py 4.13 and FourPhonon 1.3, with our own scripts for the force constants", "known_error": "In our test of r²SCAN near 300 K on 7 crystals with such strongly damped phonons, it was typically a factor of 1.4 from the measured value, and mostly too low."}, "notes": ["The crystal is taken as perfectly ordered, and any mixing of its elements on one kind of site, as in a solid solution, would usually lower the conductivity, and greatly if their masses differ widely.", "The conductivity is a mean over directions, for the perfect lattice as it is at 0 K, whether or not that survives to this temperature.", "The force constants were fitted to the forces in 142 randomly displaced supercells, with Born charges found by perturbation theory with r²SCAN.", "The strongest bonds set the cubic forces' share, which says little of a loosely held atom.", "The carriers' medians are weighted by the heat that each mode carries, and that of the free path needn't be the product of the other two. These medians follow whichever modes still carry the heat, so more scattering can raise them.", "Branches are counted from the lowest at each wavevector.", "The phonons' mesh has 210 wavevectors, and a listed mode's share of the heat is that of all its equivalent wavevectors together. The modes nearest Γ also stand for the longer waves that the mesh misses, so their shares, and those of the lowest frequencies, depend on the mesh. The four-phonon rates are sampled at random, so the lifetime and share of a mode that is scattered mostly that way can be far off.", "Tunnelling between branches is in the conductivity, and is left out of the shares of the heat and of the medians.", "An element's sites are numbered in the order in which the structure lists them.", "Wavevectors q are in the reciprocal axes of the conventional cell.", "The remaining notes are on the crystal's structure and ground state.", "The gap in r²SCAN is typically 20 to 30% too narrow, by our tests."], "caution": "Some of these results are doubtful; see the notes after them.", "values": {"conductivity_W_per_m_K": 0.61, "conductivity_by_axis_W_per_m_K": {"a": 0.54, "b": 0.54, "c": 0.7}, "principal_conductivities_W_per_m_K": [0.54, 0.54, 0.73], "isotopically_pure_conductivity_W_per_m_K": 0.61, "conductivity_in_100_nm_grains_W_per_m_K": 0.57, "conductivity_by_axis_within_one_100_nm_grain_W_per_m_K": {"a": 0.51, "b": 0.51, "c": 0.67}, "frequency_below_which_heat_is_carried_in_100_nm_grains_cm-1": {"50%": 42, "90%": 149}, "percent_of_heat_by_the_lowest_three_branches_in_100_nm_grains": 66, "lattice_thermal_diffusivity_mm2_per_s": 0.38, "isochoric_heat_capacity_MJ_per_m3_K": 1.61, "heat_carriers": {"median_free_path_nm": 6.3, "median_speed_km_per_s": 2.3, "median_lifetime_ps": 2.4, "percent_of_heat_capacity_that_carries_half_the_heat": 0.39}, "frequency_below_which_heat_is_carried_cm-1": {"50%": 40, "90%": 137}, "percent_of_heat_by_frequency_cm-1": {"0 to 25": 29, "25 to 50": 38, "50 to 75": 12, "75 to 100": 5, "100 to 125": 4, "125 to 150": 3, "150 to 175": 2, "175 to 200": 1, "200 to 225": 1, "over 225": 5}, "percent_of_heat_by_branch": {"1": 14, "2": 31, "3": 26, "4": 4, "5": 5, "6": 1, "7 to 78": 20}, "modes_that_carry_the_most_heat": [{"branch": 3, "at": "q = (0, 0, 1/5)", "equivalent_wavevectors": 2, "frequency_cm-1": 43, "speed_km_per_s": 5.2, "lifetime_ps": 4.7, "percent_of_heat": 6.2}, {"branch": 2, "at": "q = (0, 1/7, 0)", "equivalent_wavevectors": 2, "frequency_cm-1": 14, "speed_km_per_s": 2.6, "lifetime_ps": 27, "percent_of_heat": 5.5}, {"branch": 3, "at": "q = (1/3, 0, 0)", "equivalent_wavevectors": 2, "frequency_cm-1": 40, "speed_km_per_s": 4.3, "lifetime_ps": 4.5, "percent_of_heat": 4.2}, {"branch": 2, "at": "q = (1/3, 0, 0)", "equivalent_wavevectors": 2, "frequency_cm-1": 21, "speed_km_per_s": 2.4, "lifetime_ps": 14, "percent_of_heat": 3.9}, {"branch": 3, "at": "q = (0, 1/7, 0)", "equivalent_wavevectors": 2, "frequency_cm-1": 24, "speed_km_per_s": 4.3, "lifetime_ps": 6.3, "percent_of_heat": 3.6}, {"branch": 3, "at": "q = (1/3, 0, −1/5)", "equivalent_wavevectors": 2, "frequency_cm-1": 37, "speed_km_per_s": 4.2, "lifetime_ps": 3.9, "percent_of_heat": 3.4}, {"branch": 2, "at": "q = (1/3, 0, −1/5)", "equivalent_wavevectors": 2, "frequency_cm-1": 21, "speed_km_per_s": 2.9, "lifetime_ps": 7.4, "percent_of_heat": 3.1}, {"branch": 2, "at": "q = (1/3, 1/7, −1/5)", "equivalent_wavevectors": 4, "frequency_cm-1": 24, "speed_km_per_s": 2.5, "lifetime_ps": 5.5, "percent_of_heat": 2.6}], "heat_capacity_weighted_anharmonic_linewidth_percent_of_frequency": 5.3, "cubic_forces_at_classical_thermal_displacements_percent_of_harmonic": 16, "four_phonon_percent_of_heat_carrying_phonons_scattering": 19, "tunnelling_percent_of_conductivity": 54}, "structure": {"cell": {"a": 15.19, "b": 8.935, "c": 9.961, "beta": 120.45}, "sites": [["Ca", "4a", 0, 0.0752, 0], ["Y", "4a", 0.1661, 0.4325, 0.4824], ["Y", "4a", 0.3204, 0.0993, 0.9935], ["Si", "4a", 0.0773, 0.2625, 0.7179], ["Si", "4a", 0.2551, 0.2392, 0.2664], ["S", "4a", 0.0951, 0.0502, 0.8198], ["S", "4a", 0.1069, 0.3223, 0.182], ["S", "4a", 0.2263, 0.3467, 0.7924], ["S", "4a", 0.26, 0.0155, 0.2013], ["S", "4a", 0.3263, 0.3711, 0.1696], ["S", "4a", 0.3324, 0.2503, 0.5132], ["S", "4a", 0.494, 0.2414, 0.9708], ["S", "4a", 0.4981, 0.0934, 0.2878]], "relaxed_in": "r²SCAN", "starting_structure": "a guess, made by putting other elements into another crystal's structure, and relaxing or resizing it with learned potentials"}, "ground_state": {"method": "r²SCAN", "program": "dft", "energy_above_hull_meV_per_atom": 4, "magnetic_order": "none"}, "notes_on_the_results": {"notes": ["The direction of the lowest principal value lies 8° from a.", "The conductivity would be 15% higher without four-phonon scattering, and unchanged in the relaxation-time approximation.", "Our own correction for the longest sound waves, which phono3py's mesh samples poorly, gives 9% of the conductivity.", "The grains' walls are taken to scatter every phonon. The conductivity in grains includes 0.32 W/(m K) of tunnelling, which was calculated again with the walls' scattering added to the modes' widths. The values by axis within one grain include tunnelling.", "Tunnelling isn't calculated again for the mean values without four-phonon scattering and with one isotope of each element, but is held at 0.32 W/(m K).", "By the fitted force constants, the lowest optical mode at Γ is 51 cm⁻¹, with 53% of its kinetic energy on S (18% on S2 and 12% on S5), 26% on Y (21% on Y1) and 14% on Ca; and the lowest mode of the waves that double the cell, at q = (1/2, 1/2, 0), is 28 cm⁻¹, with 47% of its kinetic energy on S (14% on S2), 32% on Y (18% on Y1 and 13% on Y2) and 12% on Ca. Under 40 cm⁻¹ the fit can be off by tens of cm⁻¹, and can hide a weak instability. A mode can be low because its atoms are heavy, so these shares needn't show which atom is held most loosely.", "At 300 K its phonons are strongly damped. Heat then also shifts their frequencies, which is left out, and can change the value by a third or more.", "A separate calculation of its harmonic spectrum, by frozen waves, found no imaginary mode at its own wavevectors."]}, "run_times": {"this_property": ["Drawing of randomly displaced supercells: 5 s on 4 vCPUs (Intel Xeon).", "r²SCAN single point, 146 runs: from 7 s (104 atoms, 2 k-points) to 79 s (130 atoms, 9 k-points) on 16 vCPUs, summing to 57 min.", "r²SCAN DFPT permittivity and Born charges with their ground state (26 atoms, 24 k-points, further k-points of its own for the field's response): 40 s on 16 vCPUs (Intel Xeon).", "phono3py and FourPhonon, phonon Boltzmann transport with three-phonon scattering and randomly sampled four-phonon processes, after a fit of force constants to given forces (26 atoms, 210 three-phonon q-points): 20 min on 16 vCPUs (AMD EPYC).", "Together these used 21 vCPU-hours."]}}